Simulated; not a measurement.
{"formula": "HfZrCS", "space_group": "P6_3mc", "property": "orbital make-up of the electronic states", "method": {"name": "r²SCAN, with Löwdin's projections of the states", "program": "our DFT code", "known_error": "In our tests on 61 crystals, our DFT code and VASP agreed within 0.05 eV on a centre and 1 point on a share nine times in ten, but another choice of orbitals often changes a share by 10 to 60% of itself, and typically moves a centre by 0.1 eV, or by 0.3 for an early metal's d and 0.7 for a metal's p."}, "notes": ["Our DFT code projects the states on free atoms' orbitals, made orthogonal by Löwdin's method, and our own script averages over energy, so counts and shares are approximate.", "A shell's centre is the mean energy of the middle 80% of its filled states, over all its element's atoms, and its marks are the means around their 10% and 90% points. Its count includes its share of the bonds, so a formally empty shell has one too.", "Energies are from the Fermi level, and states are counted down to −17 eV. A shell may have gaps between its marks, so its centre is a mean and needn't be a level. Weight in a distant band can pull a mark far out, and the centre too.", "Densities of states are of both spins, and are converged to about 5%, except beside narrow peaks and in dips. Those at the Fermi level are averaged over about 0.1 eV, so beside a steep edge they take in its tail.", "The rest of the states lies in shells that aren't named, such as most elements' outer s, or in no orbital, as between the atoms. Most metals' empty p shells aren't projected on, so their neighbours' counts and shares take in part of that weight.", "These states are calculated without spin–orbit coupling, which would split Hf 5d."], "values": {"filled_shells": {"Hf 5d": {"electrons_per_atom": 2.9, "centre_eV": null, "lower_mark_eV": null, "upper_mark_eV": -0.9}, "Zr 4d": {"electrons_per_atom": 3.0, "centre_eV": -3.69, "lower_mark_eV": null, "upper_mark_eV": -0.8}, "C 2p": {"electrons_per_atom": 3.3, "centre_eV": -3.84, "lower_mark_eV": -5.3, "upper_mark_eV": -3.0}, "S 3p": {"electrons_per_atom": 4.6, "centre_eV": -5.43, "lower_mark_eV": -7.0, "upper_mark_eV": -3.4}}, "states_at_the_fermi_level_per_eV_per_atom": 0.16, "mean_states_per_eV_per_atom_in_ranges_from_the_fermi_level": {"−1.5 to 0 eV": 0.24, "−0.3 to 0 eV": 0.13, "0 to 0.3 eV": 0.23, "0 to 1.5 eV": 0.33}, "shares_at_the_fermi_level_percent": {"Zr 4d": 49, "Hf 5d": 37, "C 2p": 5, "S 3p": 4, "the rest": 5}, "states_at_the_fermi_level_per_eV_per_atom_of_its_element": {"Hf 5d": 0.23, "Zr 4d": 0.31, "C 2p": 0.029, "S 3p": 0.028}}, "structure": {"cell": {"a": 3.402, "c": 12.118}, "sites": [["Hf", "2b", "1/3", "2/3", 0], ["Zr", "2b", "1/3", "2/3", 0.3], ["C", "2a", 0, 0, 0.404], ["S", "2b", "1/3", "2/3", 0.6477]], "relaxed_in": "r²SCAN", "starting_structure": "a calculated one from the Open Quantum Materials Database"}, "ground_state": {"method": "r²SCAN", "program": "our DFT code", "energy_above_hull_meV_per_atom": 0, "magnetic_order": "none"}, "notes_on_the_results": {"notes": ["Part of Hf 5d lies far down, among the s bands, which pull its lower mark down to −10.8 eV, and can pull its centre too, which comes out at −4.30 eV, so neither is given as a value.", "Part of Zr 4d lies far down, among the s bands, which pull its lower mark down to −9.5 eV, so that isn't given as a value.", "Within 1.5 eV of the Fermi level the density of states, per eV and atom and averaged over about 0.1 eV, is highest (0.42) at the upper end of that range. Within 1.5 eV of the Fermi level it is lowest (0.12) at −0.15 eV."]}, "run_times": {"this_property": ["Our DFT code, r²SCAN single point with density of states (8 atoms, 432 k-points, 2,904-point k-mesh for the density of states): 81 s on 4 vCPUs (AMD EPYC)."]}}